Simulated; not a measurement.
{"formula": "Gd5O4(SeO3)2Br3", "space_group": "C2/m", "property": "dielectric response", "method": {"name": "r²SCAN finite displacements for the vibrations and the Born charges, by forces and Berry phases, and HSE06 perturbation theory for the electronic permittivity, at 0 K, in its magnetic order", "program": "dft", "known_error": "In our tests of this method on magnetic insulators in which HSE06 gave a value, most of them with a U, the electronic permittivity was typically 5% from the measured one (12 crystals, whose mean errors reached 10%), and the static one typically 7% (15, many measured at room temperature, whose mean errors reached 21%)."}, "notes": ["Perturbation theory here doesn't take r²SCAN with spin, so the electronic permittivity is HSE06's, on the same structure.", "The indices and the reflectance, at normal incidence, hold well below the gap and above the vibrations, and the polarisability is by Clausius and Mossotti's relation. A single permittivity is a mean over directions, and the single index and the reflectance follow from the mean electronic permittivity. The principal indices are listed lowest first, and the birefringence is their spread.", "Tensors have x along a and y in the plane of a and b, and a Born tensor is that of the atom at its site's listed position, with a row for each direction of the field. An element's sites are numbered in the structure's order.", "The listed frequencies are harmonic, at Γ and transverse, with each degenerate set given once. Stability away from Γ wasn't calculated.", "The remaining notes are on the crystal's structure and ground state.", "The gap in r²SCAN is typically 20 to 30% too narrow, by our tests.", "r²SCAN can choose the wrong magnetic order, or give one to a crystal that really has none."], "caution": "The crystal's structure or ground state is in some doubt; see the notes after the results.", "values": {"static_permittivity": 18.4, "electronic_permittivity": 3.79, "ionic_permittivity": 14.6, "refractive_index": 1.95, "principal_refractive_indices": [1.886, 1.959, 1.996], "birefringence": 0.111, "reflectance_below_the_gap": 0.103, "electronic_polarisability_Å3_per_formula_unit": 39.9, "static_permittivity_tensor": [[14.1, 0, -1.0], [0, 31.9, 0], [-1.0, 0, 9.19]], "electronic_permittivity_tensor": [[3.88, 0, -0.18], [0, 3.84, 0], [-0.18, 0, 3.66]], "born_charges_e": [{"site": "Gd1", "mean": 3.95, "tensor": [[4.72, 0, 0.3], [0, 3.32, 0], [0.28, 0, 3.83]]}, {"site": "Gd2", "mean": 3.76, "tensor": [[3.82, 0, -0.41], [0, 4.13, 0], [-0.41, 0, 3.34]]}, {"site": "Gd3", "mean": 4.21, "tensor": [[4.42, 0, -0.43], [0, 4.4, 0], [-0.65, 0, 3.8]]}, {"site": "Se", "mean": 3.29, "tensor": [[3.89, 0, -0.06], [0, 3.3, 0], [-0.01, 0, 2.66]]}, {"site": "Br1", "mean": -1.46, "tensor": [[-1.1, 0, 0.49], [0, -1.22, 0], [0.47, 0, -2.08]]}, {"site": "Br2", "mean": -1.25, "tensor": [[-1.22, 0, 0.28], [0, -1.32, 0], [0.16, 0, -1.21]]}, {"site": "O1", "mean": -2.03, "tensor": [[-3.87, 0, -0.88], [0, -1.24, 0], [-0.09, 0, -1.0]]}, {"site": "O2", "mean": -2.05, "tensor": [[-1.86, 0.53, 0.34], [0.44, -2.41, -0.76], [0.06, -0.25, -1.89]]}, {"site": "O3", "mean": -2.55, "tensor": [[-2.56, -0.23, 0.21], [-0.07, -2.75, -0.05], [0.26, -0.09, -2.35]]}], "infrared_active_frequencies_cm-1": [37, 52, 82, 83, 97, 98, 111, 117, 119, 130, 132, 141, 146, 158, 192, 211, 223, 253, 288, 321, 328, 342, 407, 416, 457, 494, 558, 620, 691, 880], "permittivity_that_each_adds": [7.45, 0.87, 0.49, 0.04, 0.1, 0.08, 0.24, 0.77, 0.16, 0.01, 0.09, 0.07, 0.14, 0.02, 0.01, 0.14, 0.58, 0.21, 0.52, 0.53, 0.97, 0.14, 0.04, 0.01, 0.41, 0.09, 0.02, 0.19, 0.13, 0.08], "other_optical_frequencies_cm-1": [48, 67, 90, 91, 108, 112, 125, 130, 138, 151, 172, 179, 196, 217, 269, 311, 361, 386, 397, 406, 421, 482, 535, 554, 623, 704, 883], "highest_polar_longitudinal_frequency_cm-1": 918}, "structure": {"cell": {"a": 12.444, "b": 5.506, "c": 10.126, "beta": 91.77}, "sites": [["Gd", "2a", 0, 0, 0], ["Gd", "4i", 0.2912, 0, 0.1014], ["Gd", "4i", 0.3925, 0, 0.7696], ["Se", "4i", 0.0835, 0, 0.6958], ["Br", "2d", 0, 0.5, 0.5], ["Br", "4i", 0.1796, 0, 0.3623], ["O", "4i", 0.2136, 0, 0.7403], ["O", "8j", 0.0466, 0.2363, 0.7998], ["O", "8j", 0.1463, 0.2533, 0.0579]], "relaxed_in": "r²SCAN", "starting_structure": "a calculated one from the Open Quantum Materials Database"}, "ground_state": {"method": "r²SCAN", "program": "dft", "energy_above_hull_meV_per_atom": 0, "magnetic_order": "antiferromagnetic", "kind_of_order_is_decided_in_this_method": false}, "notes_on_the_results": {"notes": ["Of the 14.6 that the ions add to the mean permittivity, 7.45 comes from the vibration at 37 cm⁻¹ (kinetic energy 36% Gd, 35% Br and 24% O). The polar vibrations' mean frequency, weighted by what each adds and taken over inverse squares, is 49 cm⁻¹.", "The lowest optical vibration's kinetic energy is 36% Gd, 35% Br and 24% O, and the highest one's 91% O.", "The structure's symmetry forbids piezoelectricity.", "For comparison, the crystal was relaxed again and calculated wholly in PBEsol. Its volume there is 3.0% smaller. Its gap on the k-mesh is then 2.91 eV. That gives a mean electronic permittivity of 4.59 and a static one of 17.2, with the lowest vibration at 45 cm⁻¹. That relaxation, and any run in PBEsol with phonons or Berry phases, count in this record's times, but not in its values.", "The remaining notes are on the crystal's structure and ground state.", "The magnetic order is undecided, since the lowest states are too close to rank with confidence."]}, "run_times": {"this_property": ["r²SCAN finite-difference Γ-point phonons with their ground state (40 atoms, 16 k-points, spin-polarised): 26 min on 16 vCPUs (Intel Xeon).", "r²SCAN single point with Berry-phase polarisation, 37 runs (40 atoms, 4×4×4 k-mesh, spin-polarised): 48 s to 3.9 min each on 16 vCPUs, summing to 73 min.", "HSE06 single point (40 atoms, 9 k-points, spin-polarised): 44 s on 16 vCPUs (AMD EPYC).", "HSE06 DFPT permittivity and Born charges with their ground state (40 atoms, 9 k-points, further k-points of its own for the field's response, spin-polarised): 22 min on 32 vCPUs (Intel Xeon).", "PBEsol single point, 2 runs (40 atoms, spin-polarised): 11 s (16 k-points) and 32 s (60 k-points) on 16 vCPUs (AMD EPYC).", "PBEsol relaxation (40 atoms, 16 k-points, spin-polarised, 8 steps): 25 s on 16 vCPUs (AMD EPYC).", "PBEsol single point with band energies, 2 runs (40 atoms, 60 k-points, spin-polarised): 38 s (bands at 26 k-points) and 57 s (bands at 44 k-points) on 16 vCPUs (AMD EPYC).", "PBEsol DFPT Γ-point phonons, permittivity and Born charges with their ground state (40 atoms, 36 k-points, further k-points of its own for the field's response, spin-polarised): 11 min on 16 vCPUs (Intel Xeon).", "Together these used 42 vCPU-hours."]}}